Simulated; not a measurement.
{"subject": "A step of wet etching: the Si–Si bond of SiF₂–Si on an edge of a ten-atom cage cut from silicon and capped with H, as on a (100) face, attacked in water by H₂O₂ with NH₃, as an oxidant, with 3 further water molecules", "context": "The cluster is a free molecule that stands for one site of silicon, with no lattice to hold it. The etchant is met in the SC-1 clean. Clusters and etchants are crossed systematically, so this needn't be a workable etch, and one step's rate isn't a film's etch rate.", "cluster_smiles": "F[Si:1]1(F)[SiH]2[SiH2][SiH]3[SiH2][SiH]([SiH2]2)[SiH2][SiH:2]1[SiH2]3", "etchant_smiles": "[OH:3][OH:4].N", "numbered_atoms": "1 is the centre, 2 leaves it, and 3 or an atom like it attacks, and parts from 4. Protons on N, O, S and halogens are free to move, so the names are of the starting forms.", "total_charge": 0, "method": {"search": "A learned potential (OrbMol-v2), with a correction for the solvent that we fitted to DFT, searched at random for the complexes, intermediates and saddles, with protons passing directly or by way of the other molecules. It kept only paths on which the named etchant breaks the named bond, though a water may bind the centre too, and which leave the cluster's other bonds whole. So an attack by another of the molecules, on another bond or on a capping group may be faster. Most of that search ran on a quicker network that we taught to copy the potential, which then refined the lowest. All structures are closed shells, so no path by way of radicals, or of the solid's own electrons and holes, was searched.", "structures_and_vibrations": "B3LYP-D4 in PySCF, in a C-PCM continuum of water with SMD's radii (but at least 2 Å for metals), then converged the lowest candidates, followed each saddle downhill to both its ends by relaxations in short steps, and gave the vibrations, by differences of its forces. Its basis is def2-SVP on H to F, and def2-TZVP on heavier atoms without the main groups' f functions, with diffuse functions on N, chalcogens and halogens. Every structure, vibration and energy here is from DFT or beyond. ", "energies": "Final energies are single points by PySCF, in the def2-TZVPD basis with density fitting, in SMD's continuum of water at 25 °C, with SMD18's radii for Br and I and at least 2 Å for each metal. Elements past Kr have def2's scalar-relativistic core potentials, and there is no other relativity, no spin–orbit coupling and no counterpoise correction. The second continuum is C-PCM, with 1.2 times the van der Waals radii (1.32 Å for H, and at least 2.4 Å for metals) and no surface tensions. The values in a vacuum are on the same structures. There most ions with two or more negative charges don't bind their last electrons, which only the basis holds in. CCSD(T) is a composite estimate of its basis limit in a vacuum, with ωB97M-V's solvation energy added: Hartree–Fock in quadruple zeta, MP2's correlation extrapolated from triple and quadruple zeta (both by PySCF), and Psi4's DLPNO-CCSD(T) less its local MP2 in triple zeta, with its normal cut-offs, but for a tight one on pairs and looser ones on triples. The bases are jun-cc-pV(n+d)Z for H, B to F and Al to Cl, cc-pwCVnZ for the d block, and aug-cc-pwCVnZ less its highest diffuse shell for the heavier p block, with core potentials from Cu on. The d block's outer cores and the heavier p block's d shells are correlated, and other cores are frozen. On 14 small reactions of ours, the local approximation was 0.014 eV (0.6% of their mean size) from canonical CCSD(T) on average, and at most 0.04 eV (3%), and bound every complex a little too weakly.", "charges_and_bond_orders": "Charges, Wiberg's bond orders (both in intrinsic atomic orbitals) and frontier levels are ωB97M-V's in SMD. Atoms are numbered by their lines in that point's own structure, and angles are in degrees.", "free_energies": "A free energy adds to each method's energy the zero-point and thermal terms of a rigid rotor and harmonic oscillator, with Grimme's free-rotor entropy for soft modes, at 1 mol/L. Each state is the lowest arrangement that was found for it, with no symmetry number or entropy of conformers, so values are for one bond. Changes of conformer and of hydrogen bonds, the moves of protons away from an intermediate's centre or within the reactants' and products' complexes, and a metal's uptake of water are all taken to be fast.", "barriers_and_rates": "The barrier is the largest rise in free energy along the path, from the separate reactants, their complex, or any intermediate that is reached before that rise's top. B3LYP-D4, with estimated thermal terms, judges which minima off the path are so reached. But where such a minimum seemed deep enough to raise the barrier, and its way in lay within about 30 kJ/mol of that top, ωB97M-V at 25 °C settles it for all methods. Every method's barrier is along the path that is lowest by ωB97M-V, which needn't be its own lowest. Rates are Eyring's, with no tunnelling or recrossing. The continuum is that of pure water at 25 °C at every temperature, which is a rough stand-in for a hot or concentrated bath, and its own entropy is counted in the energy. Bringing molecules together costs a gas's entropy here, so a barrier from the separate reactants probably grows too fast with temperature, by roughly 15 kJ/mol in 100 K, and these rates give no reliable activation energy."}, "known_errors": "These calculations missed their check against measurements, in every method. On 31 measured rates of molecules in water, ωB97M-V's barriers are 13 kJ/mol (17%) off on average, which is over a hundredfold in rate. It orders 49 of 53 clearly different pairs of molecules' rates rightly, but its differences are about as far off as the measured ones are large. Against 19 etch rates of Si, Ge and their compounds, each taken as one site's barrier, it's 27 kJ/mol (30%) off, and orders only 16 of 21 clear pairs rightly, so it doesn't predict selectivities. Its 22 activation energies are 30 kJ/mol (51%) too low on average. No molecule tested an oxidation, fluoride's attack on Si, or any bond of Si or Ge but Si–O, and nothing tested HfO₂, ZrO₂, a low-k film or any III–V compound but AlN. For Si–Si and Si–H bonds, ωB97M-V's barriers are 4 kJ/mol (5%) off on average against five etch rates of silicon, in baths with no oxidant. In our oxidations by peroxides, ωB97M-V is on average 14 kJ/mol (about 12% of the barrier) above CCSD(T) at 100 highest saddles whose O–O is over 1.7 Å, by up to 49, but on average level with it at 292 shorter ones. So a barrier with a long O–O is probably too high, and its choice between two mechanisms with unlike O–O lengths is unreliable. The products' complex is the lowest oxidised form that was found, which may lie further steps beyond the last saddle. In our own tests, three new searches in place of the one, with an earlier and less thorough way of following them up, moved 102 barriers by 4 kJ/mol (6%) on average, 13 of them by over 10, and by at most 26. Converging and vibrating the structures again in a triple-zeta basis on every atom moved 21 smaller cases' barriers by 1.2 kJ/mol (1.4%) on average, and by at most 4. The forces leave out the grid's response. Adding it, on a finer grid, moved 34 structures' free energies by 0.3 kJ/mol on average (0.4% of a typical barrier), and by at most 3.", "separate_reactants": {"about": "The zero of every level is the cluster alone at 1 mol/L, and the etchant together with its waters at 1 mol/L, each in the continuum. That leaves out the coming together of NH₃ and H₂O₂ from a dilute bath, whose free energy is +3 kJ/mol by ωB97M-V at 1 mol/L, from three waters round each.", "cluster": {"centre": "Si2", "centre's_charge": 1.21, "centre's_neighbours": [{"atoms": "Si2–Si11", "group": "SiH(Si)(Si), which leaves", "length_ang": 2.346, "bond_order": 0.93, "charge": -0.04}, {"atoms": "Si2–F1", "group": "F", "length_ang": 1.63, "bond_order": 0.63, "charge": -0.58, "hydrogen_bonds_accepted": 0, "angle_from_the_leaving_atom": 110}, {"atoms": "Si2–F3", "group": "F", "length_ang": 1.63, "bond_order": 0.63, "charge": -0.58, "hydrogen_bonds_accepted": 0, "angle_from_the_leaving_atom": 110}, {"atoms": "Si2–Si4", "group": "SiH(Si)(Si)", "length_ang": 2.348, "bond_order": 0.93, "charge": -0.04, "angle_from_the_leaving_atom": 115}], "highest_filled_eV": -9.272, "lowest_empty_eV": 0.209}, "etchant_with_its_waters": {"molecules": "H₂O₂ + NH₃ + 3 H₂O", "highest_filled_eV": -10.094}}, "mechanism": "oxidation in several steps", "lowest_path_found": [{"point": "the reactants' complex", "molecules": "Si₁₀H₁₄F₂ + H₂O₂ + NH₃ + 3 H₂O", "free_energy_at_25_C_kJ_per_mol": {"ωB97M-V": 29.5, "PBE0-D3(BJ)": 40.3, "r²SCAN-D4": 32.2, "LC-ωPBE-D3(BJ)": 35.5, "ωB97M-V in C-PCM": 30.7}, "energy_without_thermal_terms_by_ωB97M-V_kJ_per_mol": -32.7, "centre": "Si2", "centre's_charge": 1.19, "centre's_neighbours": [{"atoms": "Si2–Si11", "group": "SiH(Si)(Si), which leaves", "length_ang": 2.35, "bond_order": 0.93, "charge": -0.01}, {"atoms": "Si2–F1", "group": "F", "length_ang": 1.657, "bond_order": 0.57, "charge": -0.6, "hydrogen_bonds_accepted": 0, "angle_from_the_leaving_atom": 102}, {"atoms": "Si2–F3", "group": "F", "length_ang": 1.627, "bond_order": 0.63, "charge": -0.57, "hydrogen_bonds_accepted": 0, "angle_from_the_leaving_atom": 118}, {"atoms": "Si2–Si4", "group": "SiH(Si)(Si)", "length_ang": 2.353, "bond_order": 0.92, "charge": -0.03, "angle_from_the_leaving_atom": 115}]}, {"point": "saddle 1", "what": "Between the two ends of its descents, Si2–O14 forms, H34 moves from O14 to O18 and H43 moves from O18 to N15.", "unstable_mode_per_cm": "818i", "that_mode_mostly_changes": ["N15–H43", "O18–H43", "O18–H34", "O14–H34"], "free_energy_at_25_C_kJ_per_mol": {"ωB97M-V": 29.7, "PBE0-D3(BJ)": 31.5, "r²SCAN-D4": 20.1, "LC-ωPBE-D3(BJ)": 28.0, "ωB97M-V in C-PCM": 37.3}, "energy_without_thermal_terms_by_ωB97M-V_kJ_per_mol": -28.5, "centre": "Si2", "centre's_charge": 1.21, "centre's_neighbours": [{"atoms": "Si2–Si11", "group": "SiH(Si)(Si), which leaves", "length_ang": 2.352, "bond_order": 0.91, "charge": -0.01}, {"atoms": "Si2–F1", "group": "F", "length_ang": 1.651, "bond_order": 0.6, "charge": -0.59, "hydrogen_bonds_accepted": 0, "angle_from_the_leaving_atom": 122}, {"atoms": "Si2–F3", "group": "F", "length_ang": 1.712, "bond_order": 0.49, "charge": -0.64, "hydrogen_bonds_accepted": 0, "angle_from_the_leaving_atom": 95}, {"atoms": "Si2–Si4", "group": "SiH(Si)(Si)", "length_ang": 2.36, "bond_order": 0.89, "charge": -0.04, "angle_from_the_leaving_atom": 115}, {"atoms": "Si2–O14", "group": "OH(O)", "length_ang": 1.984, "bond_order": 0.36, "charge": -0.43, "hydrogen_bonds_accepted": 0, "angle_from_the_leaving_atom": 90}], "other_changing_bonds": [{"atoms": "O14–H34", "length_ang": 1.145, "bond_order": 0.48}, {"atoms": "N15–H43", "length_ang": 1.379, "bond_order": 0.36}, {"atoms": "O18–H34", "length_ang": 1.283, "bond_order": 0.36}, {"atoms": "O18–H43", "length_ang": 1.142, "bond_order": 0.5}]}, {"point": "intermediate 1", "what": "an adduct", "molecules": "Si₁₀H₁₅O₂F₂⁻ + NH₄⁺ + 3 H₂O", "free_energy_at_25_C_kJ_per_mol": {"ωB97M-V": -12.2, "PBE0-D3(BJ)": -2.0, "r²SCAN-D4": -13.9, "LC-ωPBE-D3(BJ)": -6.1, "ωB97M-V in C-PCM": -3.2}, "energy_without_thermal_terms_by_ωB97M-V_kJ_per_mol": -90.8, "centre": "Si2", "centre's_charge": 1.25, "centre's_neighbours": [{"atoms": "Si2–Si11", "group": "SiH(Si)(Si), which leaves", "length_ang": 2.356, "bond_order": 0.89, "charge": -0.04}, {"atoms": "Si2–F1", "group": "F", "length_ang": 1.666, "bond_order": 0.58, "charge": -0.6, "hydrogen_bonds_accepted": 0, "angle_from_the_leaving_atom": 117}, {"atoms": "Si2–F3", "group": "F", "length_ang": 1.738, "bond_order": 0.46, "charge": -0.65, "hydrogen_bonds_accepted": 0, "angle_from_the_leaving_atom": 94}, {"atoms": "Si2–Si4", "group": "SiH(Si)(Si)", "length_ang": 2.38, "bond_order": 0.85, "charge": -0.04, "angle_from_the_leaving_atom": 114}, {"atoms": "Si2–O14", "group": "O(O)", "length_ang": 1.814, "bond_order": 0.51, "charge": -0.54, "hydrogen_bonds_accepted": 1, "angle_from_the_leaving_atom": 96}]}, {"point": "saddle 2", "what": "Between the two ends of its descents, Si11–O14 forms, Si2–Si11 breaks and O13–O14 breaks.", "unstable_mode_per_cm": "257i", "that_mode_mostly_changes": ["O13–O14", "Si11–O14"], "free_energy_at_25_C_kJ_per_mol": {"ωB97M-V": 4.5, "PBE0-D3(BJ)": 0.3, "r²SCAN-D4": -24.0, "LC-ωPBE-D3(BJ)": 21.8, "ωB97M-V in C-PCM": 11.6}, "energy_without_thermal_terms_by_ωB97M-V_kJ_per_mol": -62.9, "centre": "Si2", "centre's_charge": 1.35, "centre's_neighbours": [{"atoms": "Si2–Si11", "group": "SiH(Si)(Si), which leaves", "length_ang": 2.483, "bond_order": 0.67, "charge": -0.05}, {"atoms": "Si2–F1", "group": "F", "length_ang": 1.713, "bond_order": 0.48, "charge": -0.62, "hydrogen_bonds_accepted": 0, "angle_from_the_leaving_atom": 163}, {"atoms": "Si2–F3", "group": "F", "length_ang": 1.66, "bond_order": 0.56, "charge": -0.6, "hydrogen_bonds_accepted": 0, "angle_from_the_leaving_atom": 91}, {"atoms": "Si2–Si4", "group": "SiH(Si)(Si)", "length_ang": 2.361, "bond_order": 0.86, "charge": -0.07, "angle_from_the_leaving_atom": 102}, {"atoms": "Si2–O14", "group": "O(O)", "length_ang": 1.707, "bond_order": 0.68, "charge": -0.56, "hydrogen_bonds_accepted": 0, "angle_from_the_leaving_atom": 73}], "other_changing_bonds": [{"atoms": "Si11–O14", "length_ang": 2.581, "bond_order": 0.12}, {"atoms": "O13–O14", "length_ang": 1.575, "bond_order": 0.85}]}, {"point": "the products' complex", "molecules": "Si₁₀H₁₅O₂F₂⁻ + NH₄⁺ + 3 H₂O", "free_energy_at_25_C_kJ_per_mol": {"ωB97M-V": -539.8, "PBE0-D3(BJ)": -507.0, "r²SCAN-D4": -527.4, "LC-ωPBE-D3(BJ)": -528.1, "ωB97M-V in C-PCM": -531.3}, "energy_without_thermal_terms_by_ωB97M-V_kJ_per_mol": -620.0, "centre": "Si2", "centre's_charge": 1.59, "centre's_neighbours": [{"atoms": "Si2–Si11", "group": "SiH(O)(Si)(Si), which leaves", "length_ang": 3.135, "bond_order": 0, "charge": 0.7}, {"atoms": "Si2–F1", "group": "F", "length_ang": 1.75, "bond_order": 0.45, "charge": -0.62, "hydrogen_bonds_accepted": 1}, {"atoms": "Si2–F3", "group": "F", "length_ang": 1.779, "bond_order": 0.43, "charge": -0.62, "hydrogen_bonds_accepted": 1}, {"atoms": "Si2–Si4", "group": "SiH(Si)(Si)", "length_ang": 2.352, "bond_order": 0.86, "charge": -0.05}, {"atoms": "Si2–O13", "group": "O(Si)", "length_ang": 1.659, "bond_order": 0.68, "charge": -1.0, "hydrogen_bonds_accepted": 0}, {"atoms": "Si2–O14", "group": "OH", "length_ang": 1.684, "bond_order": 0.71, "charge": -0.87, "hydrogen_bonds_accepted": 1}], "imaginary_modes_counted_as_real_per_cm": ["20i"]}], "barrier": {"at_25_C_kJ_per_mol": {"ωB97M-V": 29.7, "PBE0-D3(BJ)": 40.3, "r²SCAN-D4": 32.2, "LC-ωPBE-D3(BJ)": 35.5, "ωB97M-V in C-PCM": 37.3}, "range_over_the_methods_kJ_per_mol": 10.6, "that_range_as_percent_of_ωB97M-V's_barrier": 36, "by_ωB97M-V_it_runs": "from the separate reactants to saddle 1", "its_parts_by_ωB97M-V_kJ_per_mol": {"energy_in_a_vacuum": 5.6, "the_continuum": -34.1, "zero_point_energy": -5.3, "thermal_enthalpy": -3.1, "minus_T_times_entropy": 66.6}, "the_same_rise_by_the_structures'_B3LYP-D4_kJ_per_mol": 41.8}, "rates": [{"celsius": 25, "barrier_by_ωB97M-V_kJ_per_mol": 29.7, "log10_of_the_rate_per_second_with_1_mol_per_L_of_etchant_with_its_parts_together": {"ωB97M-V": 7.6, "PBE0-D3(BJ)": 5.7, "r²SCAN-D4": 7.2, "LC-ωPBE-D3(BJ)": 6.6, "ωB97M-V in C-PCM": 6.3}}, {"celsius": 80, "barrier_by_ωB97M-V_kJ_per_mol": 41.9, "log10_of_the_rate_per_second_with_1_mol_per_L_of_etchant_with_its_parts_together": {"ωB97M-V": 6.7, "PBE0-D3(BJ)": 5.4, "r²SCAN-D4": 6.6, "LC-ωPBE-D3(BJ)": 6.1, "ωB97M-V in C-PCM": 5.5}}], "another_path": {"mechanism": "oxidation in several steps", "points": ["the reactants' complex", {"point": "saddle 3", "what": "Between the two ends of its descents, Si2–O14 forms and H37 moves from O13 to N15.", "unstable_mode_per_cm": "787i", "that_mode_mostly_changes": ["O13–H37", "N15–H37"], "free_energy_at_25_C_kJ_per_mol": {"ωB97M-V": 34.6, "PBE0-D3(BJ)": 42.1, "r²SCAN-D4": 31.1, "LC-ωPBE-D3(BJ)": 39.1, "ωB97M-V in C-PCM": 41.4}, "energy_without_thermal_terms_by_ωB97M-V_kJ_per_mol": -22.9, "centre": "Si2", "centre's_charge": 1.19, "centre's_neighbours": [{"atoms": "Si2–Si11", "group": "SiH(Si)(Si), which leaves", "length_ang": 2.347, "bond_order": 0.92, "charge": -0.01}, {"atoms": "Si2–F1", "group": "F", "length_ang": 1.631, "bond_order": 0.63, "charge": -0.57, "hydrogen_bonds_accepted": 0, "angle_from_the_leaving_atom": 120}, {"atoms": "Si2–F3", "group": "F", "length_ang": 1.668, "bond_order": 0.55, "charge": -0.61, "hydrogen_bonds_accepted": 0, "angle_from_the_leaving_atom": 100}, {"atoms": "Si2–Si4", "group": "SiH(Si)(Si)", "length_ang": 2.353, "bond_order": 0.92, "charge": -0.03, "angle_from_the_leaving_atom": 115}, {"atoms": "Si2–O14", "group": "OH(O)", "length_ang": 2.429, "bond_order": 0.17, "charge": -0.42, "hydrogen_bonds_accepted": 1, "angle_from_the_leaving_atom": 84}], "other_changing_bonds": [{"atoms": "O13–H37", "length_ang": 1.238, "bond_order": 0.4}, {"atoms": "N15–H37", "length_ang": 1.265, "bond_order": 0.47}], "other_imaginary_modes_counted_as_real_per_cm": ["20i"]}, {"point": "intermediate 2", "what": "an adduct", "molecules": "Si₁₀H₁₅O₂F₂⁻ + NH₄⁺ + 3 H₂O", "free_energy_at_25_C_kJ_per_mol": {"ωB97M-V": 33.8, "PBE0-D3(BJ)": 41.6, "r²SCAN-D4": 29.7, "LC-ωPBE-D3(BJ)": 36.7, "ωB97M-V in C-PCM": 42.1}, "energy_without_thermal_terms_by_ωB97M-V_kJ_per_mol": -36.9, "centre": "Si2", "centre's_charge": 1.2, "centre's_neighbours": [{"atoms": "Si2–Si11", "group": "SiH(Si)(Si), which leaves", "length_ang": 2.35, "bond_order": 0.91, "charge": -0.01}, {"atoms": "Si2–F1", "group": "F", "length_ang": 1.651, "bond_order": 0.6, "charge": -0.59, "hydrogen_bonds_accepted": 0, "angle_from_the_leaving_atom": 123}, {"atoms": "Si2–F3", "group": "F", "length_ang": 1.708, "bond_order": 0.49, "charge": -0.64, "hydrogen_bonds_accepted": 0, "angle_from_the_leaving_atom": 95}, {"atoms": "Si2–Si4", "group": "SiH(Si)(Si)", "length_ang": 2.361, "bond_order": 0.89, "charge": -0.04, "angle_from_the_leaving_atom": 115}, {"atoms": "Si2–O13", "group": "OH(O)", "length_ang": 2.001, "bond_order": 0.35, "charge": -0.41, "hydrogen_bonds_accepted": 0, "angle_from_the_leaving_atom": 88}]}, {"point": "saddle 4", "what": "Between the two ends of its descents, H34 moves from O14 to O18.", "unstable_mode_per_cm": "537i", "that_mode_mostly_changes": ["O14–H34", "O18–H34"], "free_energy_at_25_C_kJ_per_mol": {"ωB97M-V": 33.1, "PBE0-D3(BJ)": 38.5, "r²SCAN-D4": 25.5, "LC-ωPBE-D3(BJ)": 34.7, "ωB97M-V in C-PCM": 45.4}, "energy_without_thermal_terms_by_ωB97M-V_kJ_per_mol": -27.6, "note": "By ωB97M-V, with the thermal terms, it lies under a neighbouring minimum, and so is no barrier from that side.", "centre": "Si2", "centre's_charge": 1.22, "centre's_neighbours": [{"atoms": "Si2–Si11", "group": "SiH(Si)(Si), which leaves", "length_ang": 2.352, "bond_order": 0.9, "charge": -0.02}, {"atoms": "Si2–F1", "group": "F", "length_ang": 1.656, "bond_order": 0.59, "charge": -0.59, "hydrogen_bonds_accepted": 0, "angle_from_the_leaving_atom": 120}, {"atoms": "Si2–F3", "group": "F", "length_ang": 1.719, "bond_order": 0.48, "charge": -0.64, "hydrogen_bonds_accepted": 0, "angle_from_the_leaving_atom": 94}, {"atoms": "Si2–Si4", "group": "SiH(Si)(Si)", "length_ang": 2.368, "bond_order": 0.88, "charge": -0.04, "angle_from_the_leaving_atom": 114}, {"atoms": "Si2–O14", "group": "O(O)", "length_ang": 1.92, "bond_order": 0.41, "charge": -0.45, "hydrogen_bonds_accepted": 1, "angle_from_the_leaving_atom": 93}], "other_changing_bonds": [{"atoms": "O14–H34", "length_ang": 1.213, "bond_order": 0.41}, {"atoms": "O18–H34", "length_ang": 1.205, "bond_order": 0.43}]}, "intermediate 1", "saddle 2", "the products' complex"], "barrier_at_25_C_kJ_per_mol": {"ωB97M-V": 34.6, "PBE0-D3(BJ)": 42.1, "r²SCAN-D4": 32.2, "LC-ωPBE-D3(BJ)": 39.1, "ωB97M-V in C-PCM": 45.4}}, "other_minima": [{"point": "intermediate 3", "what": "an adduct", "molecules": "Si₁₀H₁₆OF₂ + H₂O₂ + NH₃ + 2 H₂O", "free_energy_at_25_C_kJ_per_mol": {"ωB97M-V": 33.8, "PBE0-D3(BJ)": 42.2, "r²SCAN-D4": 36.6, "LC-ωPBE-D3(BJ)": 36.2, "ωB97M-V in C-PCM": 43.3}, "energy_without_thermal_terms_by_ωB97M-V_kJ_per_mol": -36.8, "centre": "Si2", "centre's_charge": 1.17, "centre's_neighbours": [{"atoms": "Si2–Si11", "group": "SiH(Si)(Si), which leaves", "length_ang": 2.352, "bond_order": 0.92, "charge": -0.02}, {"atoms": "Si2–F1", "group": "F", "length_ang": 1.662, "bond_order": 0.58, "charge": -0.57, "hydrogen_bonds_accepted": 1, "angle_from_the_leaving_atom": 122}, {"atoms": "Si2–F3", "group": "F", "length_ang": 1.709, "bond_order": 0.5, "charge": -0.64, "hydrogen_bonds_accepted": 0, "angle_from_the_leaving_atom": 95}, {"atoms": "Si2–Si4", "group": "SiH(Si)(Si)", "length_ang": 2.352, "bond_order": 0.92, "charge": -0.02, "angle_from_the_leaving_atom": 115}, {"atoms": "Si2–O16", "group": "OH₂", "length_ang": 2.041, "bond_order": 0.35, "charge": -0.72, "hydrogen_bonds_accepted": 0, "angle_from_the_leaving_atom": 88}]}], "ways_into_side_wells": [{"from": "the reactants' complex", "to": "an adduct", "point": "saddle 5", "what": "Between the two ends of its descents, Si2–O16 forms and H39 moves from O16 to O14.", "unstable_mode_per_cm": "85i", "that_mode_mostly_changes": ["Si2–O16"], "free_energy_at_25_C_kJ_per_mol": {"ωB97M-V": 48.6, "PBE0-D3(BJ)": 55.1, "r²SCAN-D4": 45.6, "LC-ωPBE-D3(BJ)": 50.1, "ωB97M-V in C-PCM": 56.1}, "energy_without_thermal_terms_by_ωB97M-V_kJ_per_mol": -16.1, "centre": "Si2", "centre's_charge": 1.19, "centre's_neighbours": [{"atoms": "Si2–Si11", "group": "SiH(Si)(Si), which leaves", "length_ang": 2.344, "bond_order": 0.93, "charge": -0.01}, {"atoms": "Si2–F1", "group": "F", "length_ang": 1.68, "bond_order": 0.54, "charge": -0.62, "hydrogen_bonds_accepted": 0, "angle_from_the_leaving_atom": 98}, {"atoms": "Si2–F3", "group": "F", "length_ang": 1.635, "bond_order": 0.62, "charge": -0.58, "hydrogen_bonds_accepted": 0, "angle_from_the_leaving_atom": 119}, {"atoms": "Si2–Si4", "group": "SiH(Si)(Si)", "length_ang": 2.344, "bond_order": 0.93, "charge": -0.01, "angle_from_the_leaving_atom": 116}, {"atoms": "Si2–O16", "group": "OH₂", "length_ang": 2.361, "bond_order": 0.2, "charge": -0.79, "hydrogen_bonds_accepted": 0, "angle_from_the_leaving_atom": 88}]}, {"from": "the reactants' complex", "to": "intermediate 3", "point": "held point 1", "what": "No lower saddle was found for this part, in which Si2–O16 forms. In its place this is the structure relaxed with Si2–O16 held apart, from which DFT falls to the bonded side when it's let go.", "force_left_on_that_bond_eV_per_ang": 0.06, "free_energy_at_25_C_kJ_per_mol": {"ωB97M-V": 36.2, "PBE0-D3(BJ)": 47.1, "r²SCAN-D4": 42.4, "LC-ωPBE-D3(BJ)": 40.6, "ωB97M-V in C-PCM": 46.7}, "energy_without_thermal_terms_by_ωB97M-V_kJ_per_mol": -22.6, "centre": "Si2", "centre's_charge": 1.17, "centre's_neighbours": [{"atoms": "Si2–Si11", "group": "SiH(Si)(Si), which leaves", "length_ang": 2.349, "bond_order": 0.94, "charge": -0.03}, {"atoms": "Si2–F1", "group": "F", "length_ang": 1.639, "bond_order": 0.61, "charge": -0.58, "hydrogen_bonds_accepted": 0, "angle_from_the_leaving_atom": 106}, {"atoms": "Si2–F3", "group": "F", "length_ang": 1.634, "bond_order": 0.62, "charge": -0.55, "hydrogen_bonds_accepted": 1, "angle_from_the_leaving_atom": 116}, {"atoms": "Si2–Si4", "group": "SiH(Si)(Si)", "length_ang": 2.347, "bond_order": 0.94, "charge": -0.02, "angle_from_the_leaving_atom": 115}, {"atoms": "Si2–O16", "group": "OH₂", "length_ang": 3.368, "bond_order": 0, "charge": -0.83, "hydrogen_bonds_accepted": 0, "angle_from_the_leaving_atom": 79}]}], "net_reaction": {"about": "That bond's reaction with the neutral reagent, between separate molecules in the continuum with no explicit water, each at 1 mol/L but for water, which is pure. The path's own products may differ from these, as by taking up water. Against eight measured equilibria, ωB97M-V's net reactions are 28 kJ/mol (109%) too favourable for the four in which HF replaces a borate's OH, and 6 (47%) off on average for the rest.", "smiles": "F[Si]1(F)[SiH]2[SiH2][SiH]3[SiH2][SiH]([SiH2]2)[SiH2][SiH]1[SiH2]3 + OO >> F[Si]1(F)O[SiH]2[SiH2][SiH]3[SiH2][SiH]([SiH2]2)[SiH2][SiH]1[SiH2]3 + O", "free_energy_at_25_C_kJ_per_mol": {"ωB97M-V": -519.0, "PBE0-D3(BJ)": -493.5, "r²SCAN-D4": -509.1, "LC-ωPBE-D3(BJ)": -508.3, "CCSD(T)": -526.3, "ωB97M-V in C-PCM": -521.2}, "energy_without_thermal_terms_by_ωB97M-V_kJ_per_mol": -535.6}, "other_saddles_or_held_points": {"about": "These are the structures' own B3LYP-D4 energies, with no thermal terms, above the reactants' complex. None is on the paths above.", "list": [{"between": ["intermediate 1", "an adduct"], "is_a_saddle": true, "energy_kJ_per_mol": 2.1, "changing_bonds_ang": ["Si–O 2.79"]}, {"between": ["intermediate 3", "an adduct"], "is_a_saddle": true, "energy_kJ_per_mol": 25.8, "changing_bonds_ang": ["Si–O 2.69", "O–H 1.48", "N–H 1.11"]}]}, "starts_in_the_search": 9441, "series": ["A bond on an edge of a ten-atom cage cut from silicon and capped with H, as on a (100) face, in which what changes is the centre's groups", "Si–Si bonds of a centre with F in cages cut from silicon, in which what changes is the site", "SiF₂–Si on an edge of a ten-atom cage cut from silicon and capped with H, as on a (100) face with each etchant"], "structures_ang": {"the separate cluster": ["F -0.947 2.317 -2.902", "Si 0.099 1.956 -1.706", "F 1.223 3.128 -1.841", "Si 1.082 -0.136 -2.120", "Si -0.638 -1.732 -2.007", "Si -1.687 -1.630 0.091", "Si -0.101 -2.027 1.776", "Si 1.587 -0.398 1.684", "Si 2.649 -0.502 -0.408", "Si 0.638 1.725 2.015", "Si -0.984 2.141 0.367", "Si -2.651 0.487 0.412", "H 1.729 -0.119 -3.462", "H -0.054 -3.086 -2.210", "H -1.624 -1.478 -3.092", "H -2.758 -2.667 0.150", "H 0.496 -3.379 1.594", "H -0.765 -1.987 3.108", "H 2.594 -0.653 2.754", "H 3.726 0.521 -0.493", "H 3.261 -1.846 -0.592", "H 1.689 2.777 1.952", "H -0.007 1.783 3.355", "H -1.562 3.508 0.496", "H -3.341 0.531 1.730", "H -3.653 0.766 -0.652"], "the reactants' complex": ["F -2.612 0.947 -1.984", "Si -1.444 0.156 -1.115", "F -1.918 -1.362 -1.461", "Si -1.863 0.964 1.054", "Si -2.400 3.216 0.631", "Si -0.619 4.264 -0.493", "Si 1.247 4.203 0.931", "Si 1.831 1.969 1.360", "Si 0.027 0.934 2.444", "Si 2.382 0.977 -0.693", "Si 0.521 0.965 -2.118", "Si -0.040 3.216 -2.519", "O 0.848 -2.278 -0.767", "O 0.250 -1.357 0.162", "N 2.946 -3.075 0.615", "O -0.620 -4.385 -1.708", "O -2.629 -4.528 0.117", "O -1.291 -2.801 1.732", "H -3.021 0.255 1.668", "H -3.652 3.307 -0.168", "H -2.623 3.937 1.915", "H -0.989 5.684 -0.768", "H 0.928 4.903 2.207", "H 2.395 4.910 0.297", "H 3.025 1.936 2.256", "H 0.371 -0.438 2.899", "H -0.303 1.737 3.656", "H 3.411 1.846 -1.335", "H 2.986 -0.365 -0.517", "H 0.799 0.259 -3.401", "H -1.163 3.316 -3.492", "H 1.127 3.942 -3.094", "H 3.122 -2.425 1.385", "H -0.309 -1.949 0.753", "H 3.804 -3.111 0.059", "H 2.823 -4.001 1.031", "H 1.688 -2.602 -0.247", "H -0.883 -4.156 -2.612", "H -0.125 -3.595 -1.376", "H -3.437 -4.128 -0.240", "H -1.975 -4.503 -0.628", "H -1.817 -3.448 1.192", "H -0.801 -3.339 2.373"], "saddle 1": ["F -1.624 -0.700 -2.917", "Si -0.971 0.353 -1.827", "F -1.979 1.606 -2.414", "Si -1.760 0.546 0.389", "Si -2.236 2.826 0.683", "Si -0.324 4.114 0.233", "Si 1.310 3.481 1.797", "Si 1.843 1.212 1.504", "Si -0.087 -0.063 1.917", "Si 2.690 0.996 -0.676", "Si 1.033 1.508 -2.255", "Si 0.522 3.779 -1.936", "O 0.897 -1.770 -2.235", "O 0.063 -1.214 -1.188", "N -2.956 -3.082 1.280", "O 1.016 -4.246 0.948", "O 2.733 -3.104 -0.842", "O -1.119 -3.195 -0.442", "H -3.002 -0.249 0.610", "H -3.371 3.239 -0.188", "H -2.643 3.087 2.094", "H -0.649 5.559 0.423", "H 0.801 3.718 3.178", "H 2.538 4.307 1.620", "H 2.904 0.830 2.483", "H 0.213 -1.518 1.858", "H -0.536 0.239 3.308", "H 3.802 1.983 -0.808", "H 3.282 -0.350 -0.885", "H 1.545 1.302 -3.641", "H -0.460 4.265 -2.944", "H 1.748 4.616 -2.075", "H -3.753 -2.514 0.984", "H -0.542 -2.121 -0.840", "H 1.626 -2.212 -1.704", "H -2.603 -2.678 2.152", "H -3.308 -4.018 1.499", "H 0.210 -3.928 0.475", "H 1.024 -3.743 1.778", "H 3.344 -2.508 -0.382", "H 2.191 -3.527 -0.127", "H -1.440 -3.701 -1.205", "H -1.968 -3.125 0.318"], "intermediate 1": ["F -2.331 -0.808 -2.258", "Si -1.363 0.238 -1.395", "F -2.329 1.545 -2.011", "Si -1.640 1.059 0.822", "Si -1.743 3.399 0.688", "Si 0.179 4.221 -0.386", "Si 2.037 3.624 0.920", "Si 2.180 1.283 1.061", "Si 0.231 0.518 2.127", "Si 2.478 0.476 -1.125", "Si 0.607 0.991 -2.442", "Si 0.483 3.333 -2.542", "O -0.003 -2.170 -1.437", "O -0.612 -1.178 -0.545", "N 1.604 -3.178 0.650", "O -1.949 -4.070 -1.483", "O -0.310 -3.918 2.570", "O -2.203 -2.794 0.960", "H -2.879 0.545 1.484", "H -2.968 3.847 -0.032", "H -1.792 4.010 2.049", "H 0.103 5.711 -0.467", "H 1.910 4.213 2.284", "H 3.283 4.173 0.313", "H 3.373 0.922 1.886", "H 0.323 -0.942 2.397", "H 0.173 1.198 3.456", "H 3.699 1.136 -1.675", "H 2.757 -0.986 -1.104", "H 0.805 0.459 -3.825", "H -0.626 3.777 -3.433", "H 1.741 3.918 -3.093", "H 2.198 -2.416 0.994", "H -1.663 -2.111 0.485", "H 2.199 -3.967 0.381", "H 0.941 -3.472 1.409", "H 1.060 -2.847 -0.181", "H -0.733 -2.838 -1.561", "H -2.680 -3.919 -2.102", "H -0.199 -3.388 3.375", "H -1.075 -3.506 2.097", "H -2.982 -2.329 1.300", "H -2.282 -3.761 -0.611"], "saddle 2": ["F 1.377 2.757 1.714", "Si 0.131 1.730 1.139", "F -0.923 2.375 2.247", "Si 0.060 2.782 -0.973", "Si -2.105 3.535 -1.482", "Si -3.589 1.733 -1.693", "Si -2.844 0.370 -3.453", "Si -0.707 -0.464 -2.960", "Si 0.779 1.326 -2.669", "Si -0.801 -1.668 -0.951", "Si -1.379 -0.209 0.789", "Si -3.566 0.518 0.313", "O 2.560 0.470 1.899", "O 1.051 0.331 1.472", "N 2.567 -3.448 0.918", "O 2.262 -0.946 4.237", "O 3.548 -1.040 -0.162", "O 0.761 -2.861 2.983", "H 0.961 3.975 -1.004", "H -2.072 4.312 -2.754", "H -2.578 4.458 -0.411", "H -4.960 2.239 -1.996", "H -2.811 1.154 -4.721", "H -3.789 -0.765 -3.654", "H -0.234 -1.330 -4.080", "H 0.909 2.089 -3.944", "H 2.132 0.794 -2.335", "H -1.790 -2.776 -1.094", "H 0.526 -2.297 -0.711", "H -1.507 -1.039 2.032", "H -4.508 -0.634 0.196", "H -4.082 1.390 1.407", "H 2.642 1.444 1.969", "H -0.049 -2.429 2.667", "H 3.348 -3.969 1.329", "H 2.125 -4.028 0.197", "H 2.924 -2.563 0.482", "H 1.782 -0.407 4.885", "H 2.413 -0.349 3.466", "H 3.244 -0.399 0.523", "H 3.089 -0.776 -0.974", "H 1.241 -2.158 3.491", "H 1.862 -3.225 1.666"], "the products' complex": ["F 2.120 -0.176 1.247", "Si 0.991 1.070 0.763", "F -0.121 2.390 0.333", "Si -0.311 0.640 2.674", "Si -2.565 1.203 2.359", "Si -3.559 -0.161 0.727", "Si -3.428 -2.390 1.453", "Si -1.178 -3.010 1.713", "Si -0.204 -1.610 3.327", "Si -0.148 -2.906 -0.395", "Si -0.316 -0.783 -1.402", "Si -2.548 -0.033 -1.389", "O 0.681 0.298 -0.672", "O 2.280 2.152 0.713", "N 2.005 1.637 -3.340", "O -0.121 3.143 -2.265", "O 3.988 1.404 -1.385", "O 3.734 -1.270 -0.655", "H 0.213 1.466 3.806", "H -3.330 0.983 3.622", "H -2.725 2.638 1.996", "H -4.996 0.218 0.582", "H -4.147 -2.542 2.751", "H -4.092 -3.287 0.464", "H -1.117 -4.423 2.194", "H -0.968 -1.815 4.592", "H 1.199 -2.035 3.589", "H -0.846 -3.882 -1.282", "H 1.278 -3.323 -0.301", "H 0.137 -0.890 -2.819", "H -2.630 1.354 -1.928", "H -3.324 -0.916 -2.308", "H 2.009 3.063 0.524", "H 2.765 1.544 -2.617", "H 3.151 -0.982 0.080", "H 1.200 2.186 -2.951", "H 2.376 2.111 -4.170", "H -0.969 2.874 -2.651", "H -0.180 2.873 -1.322", "H 3.486 1.746 -0.611", "H 4.038 0.436 -1.208", "H 4.489 -1.698 -0.225", "H 1.679 0.704 -3.613"], "saddle 3": ["F -2.333 -0.693 -1.979", "Si -1.505 0.587 -1.398", "F -2.460 1.744 -2.126", "Si -1.801 1.182 0.859", "Si -1.863 3.531 0.774", "Si 0.118 4.340 -0.202", "Si 1.905 3.690 1.176", "Si 2.014 1.346 1.264", "Si 0.015 0.564 2.212", "Si 2.388 0.584 -0.923", "Si 0.584 1.149 -2.309", "Si 0.500 3.500 -2.367", "O 0.158 -2.247 -1.386", "O -0.273 -1.260 -0.413", "N 1.778 -3.490 0.060", "O -1.853 -4.022 -1.484", "O 0.016 -3.984 2.431", "O -2.011 -2.825 0.939", "H -3.086 0.638 1.384", "H -3.052 3.992 0.007", "H -1.963 4.091 2.151", "H 0.056 5.831 -0.261", "H 1.712 4.246 2.545", "H 3.185 4.234 0.640", "H 3.161 0.939 2.129", "H 0.059 -0.899 2.463", "H -0.156 1.238 3.531", "H 3.584 1.315 -1.436", "H 2.714 -0.862 -0.956", "H 0.750 0.604 -3.687", "H -0.562 3.974 -3.297", "H 1.800 4.050 -2.847", "H 2.135 -4.344 -0.374", "H -0.916 -1.769 0.152", "H 1.277 -3.747 0.926", "H 2.580 -2.907 0.312", "H 0.989 -2.870 -0.712", "H -1.109 -3.360 -1.567", "H -2.496 -3.773 -2.164", "H -0.775 -3.615 1.977", "H -0.209 -4.909 2.610", "H -2.854 -2.446 1.231", "H -2.200 -3.346 0.118"], "intermediate 2": ["F 1.308 -0.389 -2.774", "Si 0.187 -0.808 -1.637", "F -0.273 -2.169 -2.562", "Si 0.799 -2.065 0.266", "Si 0.443 -0.829 2.229", "Si -1.777 -0.064 2.288", "Si -3.197 -1.935 2.278", "Si -2.883 -3.148 0.292", "Si -0.657 -3.905 0.281", "Si -3.413 -1.744 -1.520", "Si -1.973 0.114 -1.556", "Si -2.349 1.278 0.447", "O 0.851 0.796 -0.642", "O 0.706 2.054 -1.367", "N 2.904 2.154 -2.794", "O 3.312 2.785 1.699", "O 3.394 0.799 -0.118", "O 1.081 3.789 0.549", "H 2.218 -2.525 0.191", "H 0.655 -1.704 3.418", "H 1.395 0.308 2.342", "H -1.997 0.710 3.547", "H -4.615 -1.490 2.386", "H -2.907 -2.803 3.454", "H -3.800 -4.327 0.291", "H -0.405 -4.785 -0.893", "H -0.448 -4.727 1.507", "H -4.829 -1.310 -1.343", "H -3.345 -2.509 -2.795", "H -2.298 0.967 -2.736", "H -3.805 1.581 0.563", "H -1.627 2.575 0.505", "H 1.841 0.754 -0.407", "H 1.949 2.135 -2.252", "H 2.822 1.668 -3.692", "H 3.214 3.117 -2.958", "H 3.595 1.671 -2.208", "H 2.465 3.181 1.356", "H 3.093 2.445 2.580", "H 3.459 1.481 0.606", "H 3.725 -0.027 0.266", "H 0.288 3.776 1.105", "H 0.895 3.124 -0.192"], "saddle 4": ["F -2.403 -0.775 -2.147", "Si -1.547 0.319 -1.245", "F -2.676 1.541 -1.677", "Si -1.844 0.693 1.074", "Si -2.266 2.990 1.305", "Si -0.509 4.225 0.350", "Si 1.446 3.702 1.542", "Si 1.927 1.416 1.299", "Si 0.142 0.204 2.227", "Si 2.277 1.038 -0.993", "Si 0.296 1.438 -2.184", "Si -0.156 3.729 -1.922", "O 0.221 -1.854 -1.760", "O -0.467 -1.164 -0.680", "N 2.119 -2.900 -0.280", "O -1.337 -4.139 -2.079", "O -0.113 -4.167 2.172", "O -1.646 -3.014 0.330", "H -2.979 -0.094 1.643", "H -3.565 3.356 0.676", "H -2.353 3.362 2.747", "H -0.796 5.683 0.501", "H 1.264 4.039 2.983", "H 2.588 4.514 1.033", "H 3.179 1.099 2.050", "H 0.444 -1.252 2.221", "H 0.024 0.619 3.656", "H 3.315 2.014 -1.437", "H 2.830 -0.319 -1.236", "H 0.490 1.134 -3.632", "H -1.340 4.148 -2.723", "H 1.000 4.551 -2.385", "H 2.190 -2.350 0.579", "H -1.061 -2.062 -0.122", "H 1.017 -2.272 -1.226", "H 3.051 -2.921 -0.699", "H 1.892 -3.858 -0.002", "H -2.068 -4.037 -2.707", "H -0.784 -3.329 -2.187", "H 0.403 -3.463 2.599", "H 0.553 -4.759 1.787", "H -1.063 -3.466 1.009", "H -1.693 -3.617 -0.462"], "intermediate 3": ["F -1.674 -0.316 1.930", "Si -0.241 -0.485 1.106", "F 0.532 -0.973 2.550", "Si 0.276 -2.451 -0.077", "Si 2.389 -3.117 0.698", "Si 3.928 -1.367 0.390", "Si 4.062 -0.911 -1.910", "Si 1.963 -0.220 -2.708", "Si 0.449 -1.984 -2.370", "Si 1.373 1.753 -1.577", "Si 1.207 1.329 0.724", "Si 3.309 0.618 1.489", "O -2.429 2.534 -0.224", "O -3.827 2.279 -0.460", "N -2.280 2.739 2.355", "O -1.332 0.117 -0.510", "O -4.426 0.045 1.147", "O -3.441 -1.425 -0.972", "H -0.733 -3.524 0.169", "H 2.329 -3.512 2.132", "H 2.878 -4.297 -0.072", "H 5.270 -1.800 0.881", "H 4.505 -2.131 -2.643", "H 5.073 0.156 -2.156", "H 2.069 0.065 -4.170", "H -0.877 -1.668 -2.964", "H 0.982 -3.179 -3.085", "H 2.451 2.754 -1.825", "H 0.110 2.318 -2.124", "H 0.774 2.552 1.460", "H 3.298 0.415 2.963", "H 4.346 1.647 1.188", "H -2.374 2.640 0.834", "H -4.217 3.171 -0.495", "H -3.092 3.186 2.789", "H -1.453 3.261 2.654", "H -2.202 1.799 2.750", "H -1.736 1.030 -0.435", "H -2.095 -0.493 -0.737", "H -4.336 0.891 0.661", "H -3.568 -0.055 1.595", "H -3.292 -2.354 -0.736", "H -3.948 -1.039 -0.216"], "saddle 5": ["F -1.194 -1.680 -3.526", "Si -1.136 -1.512 -1.855", "F -2.355 -2.568 -1.588", "Si 1.097 -2.155 -1.550", "Si 2.148 -1.311 -3.479", "Si 1.782 1.010 -3.623", "Si 2.762 2.009 -1.736", "Si 1.727 1.197 0.211", "Si 2.120 -1.116 0.284", "Si -0.537 1.819 0.102", "Si -1.559 0.791 -1.737", "Si -0.492 1.620 -3.663", "O -0.347 -1.713 3.585", "O -0.588 -0.524 2.778", "N 0.956 1.124 3.983", "O -1.343 -1.595 0.495", "O -3.121 -0.005 3.341", "O -4.017 -1.316 1.125", "H 1.228 -3.639 -1.476", "H 1.651 -1.996 -4.703", "H 3.621 -1.532 -3.404", "H 2.448 1.531 -4.853", "H 2.610 3.489 -1.809", "H 4.220 1.701 -1.698", "H 2.356 1.840 1.402", "H 1.697 -1.725 1.572", "H 3.592 -1.322 0.164", "H -0.570 3.293 -0.122", "H -1.258 1.546 1.369", "H -3.023 1.075 -1.773", "H -0.559 3.109 -3.697", "H -1.145 1.111 -4.900", "H 0.385 -2.148 3.113", "H 0.271 0.420 3.419", "H 1.937 0.868 3.838", "H 0.823 2.087 3.658", "H 0.755 1.090 4.987", "H -2.314 -1.590 0.671", "H -0.958 -1.128 1.297", "H -2.144 -0.156 3.153", "H -3.246 0.953 3.277", "H -4.478 -2.120 1.408", "H -3.800 -0.832 1.963"], "held point 1": ["F 1.458 -1.560 -1.512", "Si 1.007 -0.542 -0.309", "F 1.929 -1.109 0.916", "Si 1.667 1.608 -0.977", "Si 0.851 1.742 -3.179", "Si -1.478 1.425 -3.174", "Si -2.447 3.121 -1.869", "Si -1.674 2.963 0.344", "Si 0.649 3.287 0.306", "Si -2.366 0.870 1.144", "Si -1.309 -0.843 -0.057", "Si -2.050 -0.676 -2.286", "O 0.689 -3.896 1.842", "O 2.127 -3.799 1.816", "N 0.165 -4.375 -0.702", "O 0.524 0.863 2.714", "O -0.225 -1.765 3.351", "O 3.348 1.120 2.521", "H 3.155 1.695 -0.950", "H 1.162 3.083 -3.747", "H 1.516 0.713 -4.024", "H -1.983 1.515 -4.575", "H -3.930 2.990 -1.896", "H -2.091 4.448 -2.445", "H -2.307 4.040 1.161", "H 1.246 3.392 1.660", "H 0.909 4.573 -0.403", "H -3.817 0.748 0.816", "H -2.230 0.719 2.612", "H -1.610 -2.192 0.489", "H -1.447 -1.761 -3.108", "H -3.530 -0.831 -2.325", "H 0.655 -3.722 -1.317", "H 2.271 -2.862 1.580", "H 0.336 -0.070 2.952", "H -0.830 -4.302 -0.925", "H 0.459 -5.317 -0.972", "H 0.453 -4.078 0.845", "H 1.499 0.931 2.673", "H -0.008 -2.025 4.258", "H 0.083 -2.515 2.790", "H 3.566 1.956 2.080", "H 3.607 0.437 1.883"]}, "run_times": ["search by a learned potential (OrbMol-v2) plus a model of solvation (43 atoms): 913 s on 32 vCPUs (Intel Xeon).", "convergence of saddles, with the descents to their ends, by B3LYP-D4 in C-PCM water, in PySCF, 9 runs (43 atoms): 1,157 to 4,034 s each on 32 vCPUs (AMD EPYC, Intel Xeon).", "relaxation of the lowest candidates by B3LYP-D4 in C-PCM water, in PySCF, 5 runs (43 atoms): 1,557 to 1,922 s each on 32 vCPUs (AMD EPYC, Intel Xeon).", "vibrations by B3LYP-D4 in C-PCM water, in PySCF, 35 runs (26 to 43 atoms): 917 to 3,377 s each on 32 vCPUs (AMD EPYC, Intel Xeon).", "def2-TZVPD single points in PySCF, in four functionals in SMD water, and in ωB97M-V also in C-PCM and a vacuum, 13 runs (43 atoms): 1,173 to 2,048 s each on 16 vCPUs (AMD EPYC, Intel Xeon).", "search by a learned potential (OrbMol-v2) plus a model of solvation, 4 runs (17 to 27 atoms): 43 to 508 s each on 16 vCPUs (AMD EPYC).", "relaxation of the lowest candidates by B3LYP-D4 in C-PCM water, in PySCF, 2 runs (26 to 27 atoms): 85 to 118 s each on 16 vCPUs (AMD EPYC).", "relaxation of the lowest candidates by B3LYP-D4 in C-PCM water, in PySCF, 7 runs (3 to 17 atoms): 17 to 203 s each on 4 vCPUs (AMD EPYC).", "vibrations by B3LYP-D4 in C-PCM water, in PySCF, 2 runs (17 atoms): 131 to 151 s each on 16 vCPUs (Intel Xeon).", "def2-TZVPD single points in PySCF, in four functionals in SMD water, and in ωB97M-V also in C-PCM and a vacuum, 4 runs (3 to 17 atoms): 18 to 182 s each on 4 vCPUs (AMD EPYC).", "search by a learned potential (OrbMol-v2) plus a model of solvation, 2 runs (3 to 4 atoms): 10 to 60 s each on 4 vCPUs (AMD EPYC).", "vibrations by B3LYP-D4 in C-PCM water, in PySCF, 2 runs (3 to 4 atoms): 7 to 13 s each on 4 vCPUs (AMD EPYC).", "def2-TZVPD single points in PySCF, in four functionals in SMD water, and in ωB97M-V also in C-PCM and a vacuum, 2 runs (26 to 27 atoms): 649 to 669 s each on 8 vCPUs (AMD EPYC, Intel Xeon)."]}